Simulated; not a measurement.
{"property": "how strain changes a hop's barrier", "host": "zinc-blende ZnTe", "formula": "ZnTe", "defect": "an interstitial Mn", "symbol": "Mn_i", "method": "Plane-wave PAW DFT, in a supercell of 256 sites with one k-point away from Γ, Gaussian smearing of 0.01 eV and no symmetry, at 0 K and without vibrations, dispersion or spin–orbit coupling. The starts are the lowest form and the highest saddle of the lowest path for long-range travel that a search with elastic bands had found in r²SCAN, without strain and with an older build. r²SCAN relaxed the atoms to 0.005 eV/Å without strain, and to 0.01 at each strain of the series. The saddle, to twice those forces, came from a minimum-mode search that tested its curvature and order once but not its ends, and was mostly followed by relaxations across that mode and our own Newton steps along it. HSE06 and PBEsol each moved the atoms again, without strain. Each method has its own lattice and elastic constants, and its cutoff's middle is 570 eV in r²SCAN, 390 eV in HSE06 and 390 eV in PBEsol. Each relaxed cell was searched for lower electronic states, with an open shell's net spin held. A strained one starts from the unstrained structure and magnetic order, so another form may come lower under strain. Dipoles come from the stress less the perfect supercell's, averaged over the defect's own symmetry. Charged formation energies have Kumagai and Oba's correction, with r²SCAN's static permittivity and its slope in the strain. Their dipoles take the band edge's own slope, in place of the program's estimated offset. A barrier is a plain difference of energies.", "known_error": "This kind missed its check against measurements. The main methods missed five measured migration volumes, all small, by 93% of their mean size on average. Only one was in a host with a gap, germanium, where r²SCAN has the right sign but over twice the size. No saddle's anisotropy was checked. A migration volume can depend on the supercell's size, mostly in oxides and Ge. In r²SCAN a larger supercell changed 13 of 77 migration volumes by over 10% and 0.5 Å³, with a median of 19% among those. Ten of them were among the 32 in oxides, and two among the five in Ge.", "definitions": "Strain and stress are positive in tension. The conventional cell's a lies along x and its b in the plane of x and y, and tensors are listed as xx, yy, zz, yz, xz and xy. The elastic dipole is minus the formation energy's slope in the strain, with the atoms' chemical potentials fixed. The relaxation volume is that energy's slope in the pressure, where 1 Å³ is 6.24 meV/GPa. It's the crystal's change of volume at a fixed number of sites. An atom's listed neighbours are only its nearest, and may leave out bonds that are over about a tenth longer. A charged defect's values depend on where its electrons go, and have the Fermi level tied to the valence band's top unless they name the conduction band. Where a strain splits either edge, dipoles and slopes take its mean. The barrier is the saddle's energy over the lowest form's, which needn't lie beside it, and leaves out the defect's formation. The migration dipole is the saddle's less the mean over the lowest form's orientations, and a positive migration volume means that pressure raises the barrier. Under biaxial strain the crystal is a film on the named plane with a free face, and under uniaxial stress a bar along the named direction with free sides, both by linear elasticity. Slopes are for the printed orientation under each equivalent plane or direction. The series takes at each sign the one that lowers the energy most, as if the defect could turn, and does so for the form and the saddle separately, so it gives the easiest copy of this hop, which needn't be enough for long-range travel. The barrier's slopes hold only while a strain splits the lowest form's orientations by less than kT.", "notes": ["Another form lay within 0.15 eV of the lowest, and could fall below it under strain.", "This charge needn't be the stable one at a given Fermi level."], "host_crystal": {"space_group": "F-43m", "a_b_c_Å": {"r²SCAN": [6.114, 6.114, 6.114], "HSE06": [6.146, 6.146, 6.146], "PBEsol": [6.066, 6.066, 6.066]}, "volume_per_atom_Å3": {"r²SCAN": 28.57, "HSE06": 29.02, "PBEsol": 27.9}, "bulk_modulus_GPa": {"r²SCAN": 50, "HSE06": 48, "PBEsol": 50}, "elastic_constants_in_r²SCAN_GPa": {"C11": 72, "C12": 39, "C44": 34}, "band_gap_eV": {"r²SCAN": 1.8, "HSE06": 2.16, "PBEsol": 1.24}, "gap_under_pressure_meV_per_GPa": {"r²SCAN": 100.9, "HSE06": 109.3, "PBEsol": 94.1}}, "lowest_form": {"charge": 2, "net_spin_μB": 5, "structure_in_r²SCAN": {"point_group_within_0.04_Å": "-43m", "in_words": "One Mn lies between the sites, with 4 Te at 2.71 Å and 6 Zn at 3.17 Å. The largest moments, in μB, are 4.32 on Mn, 0.11 on Te, 0.11 on Te and 0.11 on Te.", "nearest_atoms_Å": ["Mn 0.00 0.00 0.00", "Te 1.57 -1.56 -1.56", "Te -1.56 1.56 -1.56", "Te -1.56 -1.56 1.56", "Te 1.56 1.56 1.56", "Zn 0.00 -3.17 0.00", "Zn 3.17 0.00 0.00", "Zn -3.17 0.00 0.00", "Zn 0.00 3.17 0.00", "Zn 0.00 0.00 3.17", "Zn 0.00 0.00 -3.17"]}, "Bader_charges_and_volumes_in_r²SCAN": "Mn +0.94 e and 14.7 Å³; the perfect host's Te -0.61 e and 40.1 Å³; the perfect host's Zn +0.61 e and 17.0 Å³", "elastic_dipole_eV": {"r²SCAN": [8.8, 8.8, 8.8, 0.0, 0.0, 0.0], "HSE06": [9.0, 9.0, 9.0, 0.0, 0.0, 0.0], "PBEsol": [7.6, 7.6, 7.6, 0.0, 0.0, 0.0]}, "relaxation_volume_Å3": {"r²SCAN": 28.4, "HSE06": 30.3, "PBEsol": 24.1}, "relaxation_volume_with_the_Fermi_level_at_the_conduction_band_Å3": {"r²SCAN": 60.7, "HSE06": 65.4, "PBEsol": 54.2}}, "saddle": {"charge": 2, "net_spin_μB": 5, "structure_in_r²SCAN": {"point_group_within_0.04_Å": "3m", "in_words": "One Mn lies between the sites, with 3 Te at 2.64 Å and 3 Zn at 2.77 Å. The largest moments, in μB, are 4.31 on Mn, 0.12 on Te, 0.12 on Te and 0.12 on Te.", "nearest_atoms_Å": ["Mn 0.00 0.00 0.00", "Te 0.87 -0.87 -2.33", "Te -2.33 -0.87 0.87", "Te 0.87 2.33 0.87", "Zn -0.75 -2.56 -0.75", "Zn 2.56 0.75 -0.75", "Zn -0.75 0.75 2.56"]}, "Bader_charges_and_volumes_in_r²SCAN": "Mn +0.90 e and 15.5 Å³", "elastic_dipole_eV": {"r²SCAN": [9.5, 9.5, 9.5, 0.4, -0.4, 0.4], "HSE06": [9.6, 9.6, 9.6, 0.6, -0.6, 0.6], "PBEsol": [8.4, 8.4, 8.4, 0.2, -0.2, 0.2]}, "relaxation_volume_Å3": {"r²SCAN": 30.6, "HSE06": 32.5, "PBEsol": 26.8}, "relaxation_volume_with_the_Fermi_level_at_the_conduction_band_Å3": {"r²SCAN": 63.0, "HSE06": 67.6, "PBEsol": 56.9}}, "hop": {"largest_moves_between_its_ends": "Mn by (1.5, -1.5, 1.5) Å", "barrier_eV": {"r²SCAN": 0.51, "HSE06": 0.56, "PBEsol": 0.46}, "migration_dipole_eV": {"r²SCAN": [0.7, 0.7, 0.7, 0.4, -0.4, 0.4], "HSE06": [0.6, 0.6, 0.6, 0.6, -0.6, 0.6], "PBEsol": [0.8, 0.8, 0.8, 0.2, -0.2, 0.2]}, "migration_volume_Å3": {"r²SCAN": 2.3, "HSE06": 2.2, "PBEsol": 2.7}, "slopes_of_the_barrier": {"meV_per_%_of_biaxial_strain": {"(0 0 1), (0 1 0), (1 0 0)": {"r²SCAN": -6, "HSE06": -6, "PBEsol": -7}}, "meV_per_%_of_strain_under_uniaxial_stress": {"[1 1 0], [1 0 -1], [0 1 1]": {"r²SCAN": -8, "HSE06": -9, "PBEsol": -6}, "[1 -1 0], [0 1 -1], [1 0 1]": {"r²SCAN": 1, "HSE06": 3, "PBEsol": -1}}}, "classical_rates_with_an_assumed_prefactor_of_1e13_per_s": {"at_400_°C": {"log10_of_hops_per_s": {"r²SCAN": 9.2, "HSE06": 8.8, "PBEsol": 9.5}, "factor_at_1_GPa_of_pressure": {"r²SCAN": 0.78, "HSE06": 0.79, "PBEsol": 0.75}, "range_of_the_methods_in_decades": 0.7}}}, "agreement_of_the_methods": "Each of the defect's volumes and slopes has 3 methods. Of the 6 that aren't close to zero, they agree on every sign, and their range is a median 18% of the largest size.", "series_in_r²SCAN": {"hydrostatic_pressure": {"volume_change_%": [-1.5, 0.0, 1.5], "pressure_GPa": [0.77, 0.0, -0.72], "lowest_form": {"mean_distance_from_Mn_to_its_4_nearest_Te_Å": [2.704, 2.711, 2.717]}, "saddle": {"mean_distance_from_Mn_to_its_3_nearest_Te_Å": [2.632, 2.638, 2.643]}, "barrier_eV": [0.523, 0.512, 0.502]}, "biaxial_strain_on_(0 0 1)_unless_another_is_named": {"strain_%": [-2.0, -1.0, 0.0, 1.0, 2.0], "stress_GPa": [-1.47, -0.71, 0.0, 0.66, 1.27], "volume_change_per_unit_strain": 0.91, "lowest_form": {"mean_distance_from_Mn_to_its_4_nearest_Te_Å": [2.703, 2.707, 2.711, 2.715, 2.719]}, "saddle": {"mean_distance_from_Mn_to_its_3_nearest_Te_Å": [2.631, 2.634, 2.638, 2.641, 2.644]}, "barrier_eV": [0.525, 0.519, 0.512, 0.506, 0.499]}, "uniaxial_stress_along_[1 1 0]_unless_another_is_named": {"strain_%": [-1.0, 0.0, 1.0], "stress_GPa": [-0.7, 0.0, 0.66], "volume_change_per_unit_strain": 0.45, "lowest_form": {"mean_distance_from_Mn_to_its_4_nearest_Te_Å": [2.709, 2.711, 2.713]}, "saddle": {"direction": ["[1 -1 0]", null, "[1 1 0]"], "mean_distance_from_Mn_to_its_3_nearest_Te_Å": [2.638, 2.638, 2.642]}, "barrier_eV": [0.511, 0.512, 0.505]}}, "run_times": ["r²SCAN relaxation and search for lower states of the perfect supercell, in the DFT code (256 atoms): 479 s on 32 vCPUs (AMD EPYC).", "r²SCAN relaxation and search for lower states, in the DFT code (257 atoms): 1,767 s on 32 vCPUs (AMD EPYC 9755).", "r²SCAN relaxations and searches for lower states under strain of the perfect supercell, in the DFT code, 4 runs (256 atoms): 1,371 to 4,077 s each on 32 vCPUs (Intel Xeon).", "r²SCAN relaxations and searches for lower states under strain, in the DFT code, in which at least one calculation stopped for want of memory (257 atoms): 6,343 s on 32 vCPUs (AMD EPYC 9755).", "r²SCAN relaxations and searches for lower states under strain, in the DFT code (257 atoms): 5,517 s on 32 vCPUs (AMD EPYC).", "r²SCAN saddle search and search for lower states, in the DFT code (257 atoms): 7,928 s on 32 vCPUs (AMD EPYC 9755).", "r²SCAN saddle searches and searches for lower states under strain, in the DFT code, in which at least one calculation stopped for want of memory (257 atoms): 6,246 s on 32 vCPUs (AMD EPYC 9755).", "r²SCAN saddle searches and searches for lower states under strain, in the DFT code (257 atoms): 5,662 s on 32 vCPUs (AMD EPYC).", "HSE06 relaxation and search for lower states of the perfect supercell, in the DFT code (256 atoms): 110 s on one H100.", "HSE06 relaxation and search for lower states, in the DFT code (257 atoms): 125 s on one H100.", "HSE06 saddle search and search for lower states, in the DFT code (257 atoms): 155 s on one H100.", "PBEsol relaxation and search for lower states of the perfect supercell, in the DFT code (256 atoms): 418 s on 32 vCPUs (AMD EPYC 9755).", "PBEsol relaxation and search for lower states, in the DFT code (257 atoms): 816 s on 32 vCPUs (AMD EPYC 9755).", "PBEsol saddle search and search for lower states, in the DFT code (257 atoms): 950 s on 32 vCPUs (Intel Xeon 6975P-C)."]}